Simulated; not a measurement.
{"formula": "NaCrF6", "space_group": "Pnma", "property": "orbital make-up of the electronic states", "method": {"name": "r²SCAN+U (U = 1 eV on Cr), with Löwdin's projections of the states", "program": "our DFT code", "known_error": "In our tests on eleven compounds of Cr to Ni, VASP's U, which acts on other orbitals than our DFT code's, gave the d states 1 to 9 points more of the valence edge, in one made the lowest empty state another band's, and moved the d states' centre up by up to 0.4 eV and the anion's p down by up to 0.6 in the five where those were compared, while another choice of orbitals often changes a share by 10 to 60% of itself."}, "notes": ["Our DFT code projects the states on free atoms' orbitals, made orthogonal by Löwdin's method, and our own script averages over energy, so counts and shares are approximate.", "A shell's centre is the mean energy of the middle 80% of its filled states, over all its element's atoms, and its marks are the means around their 10% and 90% points. Its count includes its share of the bonds, so a formally empty shell has one too.", "What a shell has below the lowest energy that is counted, as in the 2s bands of N, O and F, is left out, so its count can be short.", "Energies are from the valence-band top, and states are counted down to −12 eV. A shell may have gaps between its marks, so its centre is a mean and needn't be a level. Weight in a distant band can pull a mark far out, and the centre too.", "The U lowers the filled states of the shell that it acts on and raises the empty ones, so these figures depend on its size.", "The shares of the highest filled and the lowest empty state are means over any states that are degenerate with them. Those within 0.3 eV can differ, since a flatter band nearby can outweigh that state.", "The rest of the states lies in shells that aren't named, such as most elements' outer s, or in no orbital, as between the atoms. Most metals' empty p shells aren't projected on, so their neighbours' counts and shares take in part of that weight.", "The remaining notes are on the crystal's structure and ground state.", "In our tests on five chlorides and bromides, the gap in r²SCAN with a U was up to 1.5 eV too narrow. We have tested no fluoride, whose gap may be several eV too narrow.", "r²SCAN+U can choose the wrong magnetic order, or give one to a crystal that really has none."], "caution": "The crystal's structure or ground state is in some doubt; see the notes after the results.", "structure": {"cell": {"a": 9.417, "b": 5.836, "c": 7.603}, "sites": [["Na", "4c", 0.0028, 0.25, 0.1651], ["Cr", "4c", 0.23, 0.25, 0.6169], ["F", "4c", 0.1653, 0.25, 0.4003], ["F", "4c", 0.305, 0.25, 0.8217], ["F", "8d", 0.1072, 0.0339, 0.6749], ["F", "8d", 0.1419, 0.5365, 0.0494]], "relaxed_in": "r²SCAN+U (U = 1 eV on Cr)", "starting_structure": "a calculated one from the Materials Project"}, "values": {"filled_shells": {"Cr 3d": {"electrons_per_atom": 3.6, "centre_eV": -4.4, "lower_mark_eV": -5.5, "upper_mark_eV": -0.9}, "F 2p": {"electrons_per_atom": 5.5, "centre_eV": -2.81, "lower_mark_eV": -4.8, "upper_mark_eV": -1.4}}, "shares_within_0.3_eV_of_the_valence_band_top_percent": {"F 2p": 49, "Cr 3d": 47, "the rest": 4}, "shares_within_0.3_eV_of_the_conduction_band_bottom_percent": {"Cr 3d": 61, "F 2p": 35, "the rest": 5}, "shares_of_the_highest_filled_state_percent": {"F 2p": 50, "Cr 3d": 47, "the rest": 3}, "shares_of_the_lowest_empty_state_percent": {"Cr 3d": 62, "F 2p": 32, "the rest": 6}, "other_spins_edge_below_the_valence_band_top_eV": 1.11, "other_spins_edge_above_the_conduction_band_bottom_eV": 0.9, "top_and_bottom_have_opposite_spins": false}, "ground_state": {"method": "r²SCAN+U", "program": "our DFT code", "energy_above_hull_meV_per_atom": 0, "magnetic_order": "ferromagnetic", "kind_of_order_is_decided_in_this_method": false}, "notes_on_the_results": {"notes": ["The remaining notes are on the crystal's structure and ground state.", "The magnetic order is undecided, since the lowest states are too close to rank with confidence.", "The gap depends on the order: in r²SCAN+U and on the same k-points, another state, with opposed spins and no net moment, has a gap that is 0.13 eV wider.", "The electrons with a U may settle in several states, and this is the lowest that a search found in this cell."]}, "run_times": {"this_property": ["Our DFT code, r²SCAN+U single point with density of states (32 atoms, 60 k-points, 480-point k-mesh for the density of states, spin-polarised): 2.2 min on 16 vCPUs (AMD EPYC)."]}}